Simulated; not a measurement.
{"formula": "Mg2C3", "space_group": "C2/m", "property": "surface energy and band edges", "of": {"face": "(0 0 1)", "termination": "Mg, with C at 0.31 Å beneath it as cut"}, "method": {"name": "r²SCAN on a slab, with HSE06 for the band edges that are marked so", "program": "dft", "known_error": "In our tests on ten faces, ionisation energies were on average 0.4 eV off in HSE06 and 0.8 in r²SCAN, and up to 1.1 and 1.7 too low (MgO), and seven faces' affinities 0.3 and 0.4 eV off on average, and up to 0.9 and 1.2; the surface energy is untested."}, "notes": ["The cut breaks 17.9 Mg–C (2.23 Å) bonds per nm², for the two new faces together.", "The slab is bare and stoichiometric. A learned potential (PET-OMat) chose its cut and starting positions, from which r²SCAN relaxed it, with its middle held. A reconstruction may have been missed.", "The remaining notes are on the crystal's structure and ground state.", "The gap in r²SCAN is typically 20 to 30% too narrow, by our tests."], "caution": "The crystal's structure or ground state is in some doubt; see the notes after the results.", "structure": {"cell": {"a": 4.773, "b": 4.678, "c": 5.012, "beta": 104.31}, "sites": [["Mg", "4i", 0.3083, 0, 0.6984], ["C", "2a", 0, 0, 0], ["C", "4i", 0.1957, 0, 0.2386]], "relaxed_in": "r²SCAN", "starting_structure": "a calculated one from the Materials Cloud three-dimensional crystals database, as copied in the data set Massive Atomic Diversity", "slab": {"atoms": 25, "thickness_A": 24.3, "surface_cell": {"a": 3.34, "b": 3.34, "gamma": 91.2}}}, "values": {"surface_energy_J_per_m2": 1.15, "ionisation_energy_eV": 2.96, "electron_affinity_eV": 1.1, "ionisation_energy_hse06_eV": 3.26, "electron_affinity_hse06_eV": 0.96, "gap_at_face_eV": 1.86, "tensile_surface_stress_averaged_over_directions_N_per_m": 1.6, "outer_atoms_move_out_from_slab_middle_A": {"Mg": -0.14}}, "ground_state": {"method": "r²SCAN", "program": "dft", "energy_above_hull_meV_per_atom": 112, "magnetic_order": "none"}, "notes_on_the_results": {"notes": ["The remaining notes are on the crystal's structure and ground state.", "Another structure of this formula, one from the Materials Project in space group Pnnm, lies 53 meV per atom below the crystal."]}, "run_times": {"this_property": ["The learned potential PET-OMat, first guess at the structure, which DFT may not use (5 atoms): 12 s on 4 vCPUs (AMD EPYC).", "The learned potential PET-OMat, screening and relaxations of candidate slabs, 3 runs (at most 128 atoms): from 30 s (1 face) to 4.4 min (14 faces) on 16 vCPUs, summing to 5.6 min.", "r²SCAN relaxation in a fixed cell, 5 runs (cell with vacuum): from 9 s (25 atoms, 25 k-points, 3 steps) to 15 s (45 atoms, 16 k-points, 2 steps) on 16 vCPUs (AMD EPYC), summing to 60 s.", "r²SCAN relaxation in a fixed cell (15 atoms, 25 k-points, cell with vacuum, 7 steps): 13 s on 4 vCPUs (AMD EPYC).", "r²SCAN single point, 10 runs: from 4 s (5 atoms, 180 k-points) to 20 s (30 atoms, 25 k-points, cell with vacuum) on 4 vCPUs (AMD EPYC), summing to 1.8 min.", "r²SCAN single point, 2 runs (45 atoms, cell with vacuum): 11 s (25 k-points) and 11 s (20 k-points) on 16 vCPUs (AMD EPYC).", "r²SCAN single point with band energies, 3 runs (cell with vacuum): from 11 s (25 atoms, 36 k-points, bands at 43 k-points) to 24 s (45 atoms, 20 k-points, bands at 38 k-points) on 16 vCPUs (AMD EPYC), summing to 57 s.", "r²SCAN single point with band energies, 2 runs (5 atoms, bands at 1 k-point): 5 s (192 k-points) and 6 s (147 k-points) on 4 vCPUs (AMD EPYC).", "HSE06 single point with band energies (5 atoms, 192 k-points, bands at 5 k-points): 11 s on 16 vCPUs (AMD EPYC).", "HSE06 single point, 3 runs (cell with vacuum): from 31 s (15 atoms, 16 k-points) to 72 s (30 atoms, 9 k-points) on 16 vCPUs (AMD EPYC), summing to 2.9 min.", "Together these used 3.1 vCPU-hours.", "These runs were for 3 cuts of its faces together."]}}